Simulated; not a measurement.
{"formula": "COS", "space_group": "R3m", "property": "electronic permittivity and Born charges", "method": {"name": "HSE06 perturbation theory, with the ions held, on the structure from r²SCAN+rVV10", "program": "dft", "known_error": "In our tests of HSE06 on 19 crystals without moments, the electronic permittivity was typically 2% from the measured one, and at worst 35% too low, but no tested crystal was molecular or hydrogen-bonded."}, "notes": ["The indices and the reflectance, at normal incidence, hold well below the gap and above the vibrations, and the polarisability is by Clausius and Mossotti's relation. A single permittivity is a mean over directions, and the single index and the reflectance follow from the mean electronic permittivity. The principal indices are listed lowest first, and the birefringence is their spread.", "Tensors have x along a and y in the plane of a and b, and a Born tensor is that of the atom at its site's listed position, with a row for each direction of the field.", "The structure's stability wasn't tested in HSE06.", "The remaining notes are on the crystal's structure and ground state.", "In a crystal of molecules, the gap in r²SCAN+rVV10 was typically 35 to 45% narrower than by G₀W₀ in our tests."], "structure": {"cell": {"a": 6.016, "c": 5.821}, "sites": [["C", "3a", 0, 0, 0], ["O", "3a", 0, 0, 0.1992], ["S", "3a", 0, 0, 0.7324]], "relaxed_in": "r²SCAN+rVV10", "starting_structure": "a calculated one from the Materials Project"}, "values": {"electronic_permittivity": 2.51, "refractive_index": 1.58, "principal_refractive_indices": [1.45, 1.45, 1.82], "birefringence": 0.371, "reflectance_below_the_gap": 0.051, "electronic_polarisability_Å3_per_formula_unit": 4.85, "electronic_permittivity_tensor": [[2.1, 0, 0], [0, 2.1, 0], [0, 0, 3.31]], "born_charges_e": [{"site": "C", "mean": 1.45, "tensor": [[0.23, 0, 0], [0, 0.23, 0], [0, 0, 3.9]]}, {"site": "O", "mean": -1.08, "tensor": [[-0.27, 0, 0], [0, -0.27, 0], [0, 0, -2.7]]}, {"site": "S", "mean": -0.38, "tensor": [[0.04, 0, 0], [0, 0.04, 0], [0, 0, -1.2]]}]}, "measured": ["Measured on OCS (R3m): refractive index 1.574 (film, at 670 nm, 50 K, two-angle laser interferometry)."], "ground_state": {"method": "r²SCAN+rVV10", "program": "dft", "energy_above_hull_meV_per_atom": 162, "magnetic_order": "none"}, "run_times": {"this_property": ["HSE06 single point (3 atoms, 54 k-points): 6 s on 16 vCPUs (AMD EPYC).", "HSE06 DFPT permittivity and Born charges with their ground state (3 atoms, 54 k-points, 96-point k-mesh for the field's response in a reduced basis, 3×3×3 k-mesh for the exact exchange in that response): 3.7 min on 16 vCPUs (Intel Xeon).", "Together these used 61 vCPU-minutes."]}}